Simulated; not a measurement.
{"formula": "Mg2B2O5", "space_group": "P-1", "property": "point defect", "of": {"defect": "Fe on Mg's site", "site": ["Mg", "2i", 0.2657, 0.6271, 0.8973]}, "method": {"name": "r²SCAN supercell at one k-point, searched from several starting structures in PBEsol, corrected for its size, and set against HSE06's band edges", "program": "VASP 6.6.1, with our DFT code for the band edges and the permittivity, and pydefect 0.10.1 for the correction", "known_error": "Twenty-nine levels of Ti to Cu, nearly all in tetrahedral semiconductors, were 0.2 eV from measured ones on average, but both in gaps of over 3.5 eV were 0.8 too high; formation energies were 0.5 eV off for Schottky and Frenkel pairs, nearly all in halides, and a like calculation of neutral oxygen vacancies was 0.8 eV off."}, "notes": ["An electron that might trap itself beside it wasn't sought. Only the nearest neighbours are listed, so longer bonds may be left out.", "The remaining notes are on the crystal's structure and ground state.", "The gap in r²SCAN is typically 20 to 30% too narrow, by our tests."], "caution": "Some of these results are doubtful; see the notes after them.", "structure": {"cell": {"a": 3.111, "b": 6.162, "c": 9.202, "alpha": 104.43, "beta": 90.26, "gamma": 92.08}, "sites": [["Mg", "2i", 0.2313, 0.2098, 0.3543], ["Mg", "2i", 0.2657, 0.6271, 0.8973], ["B", "2i", 0.1644, 0.1205, 0.8308], ["B", "2i", 0.1995, 0.6817, 0.3569], ["O", "2i", 0.0632, 0.8618, 0.3001], ["O", "2i", 0.2357, 0.3042, 0.9466], ["O", "2i", 0.2416, 0.4775, 0.2583], ["O", "2i", 0.2708, 0.7249, 0.5053], ["O", "2i", 0.2771, 0.9069, 0.8197]], "relaxed_in": "r²SCAN", "starting_structure": "a measured one from the Crystallography Open Database"}, "values": {"stable_charges": null, "transition_levels": null, "formation_energy_with_fermi_level_at_valence_band_top_eV": null, "formation_energy_with_fermi_level_in_mid_gap_eV": null}, "ground_state": {"method": "r²SCAN", "program": "our DFT code", "energy_above_hull_meV_per_atom": 0, "magnetic_order": "none"}, "notes_on_the_results": {"notes": ["Charges from +4 to −4 were calculated, in a supercell of 108 atoms whose images lie 10.3 Å apart. There, at one mean-value k-point, away from Γ, VASP relaxed 52 defect structures with PBEsol, and then, with r²SCAN, the best at each charge that the defect held. A relaxation stops, often at its first step in the second functional, once it is predicted to gain under 4 meV more in the first or 8 meV in the second, and that gain is counted. One that runs out of steps may have up to 50 meV left. The size correction (after Kumagai and Oba) uses a static permittivity of 6.2 to 7.3 by axis. Of two sites it is on the one that is lowest at a charge of 0, by 0.26 eV in PBEsol. Its other charges were started only there, and on another site its levels may differ.", "The band edges are HSE06's, by our DFT code, 7.2 eV apart. Aligned by the mean electrostatic potential, HSE06's valence-band top lies 0.91 eV below r²SCAN's, and its conduction-band bottom 0.25 eV above r²SCAN's, whose gap is 6.02 eV with the supercell's settings. Unless it is said below, a deep level stays put while those edges move, so its depth changes by that edge's shift.", "The defect's levels aren't settled, since at a charge of +4 and +3 a run didn't finish or didn't settle.", "The study goes on without counting those runs of the defect, so none of the numbers below is settled. That leaves no calculated state at a charge of +4 and +3, though one there may be stable. It may lie far lower, so any formation energy below may be far too high, and any charge beyond those that were calculated is a guess. As the Fermi level rises through the gap, the defect's charge goes from +1 to 0, then −1, then −3. (+1/0) lies 2.82 eV above the valence-band top and 4.35 eV below the conduction-band bottom. (0/−1) lies 5.95 eV above the valence-band top and 1.22 eV below the conduction-band bottom. (−1/−3) lies 6.64 eV above the valence-band top and 0.53 eV below the conduction-band bottom. It takes more than one electron at once (negative U), and there the charge −2 lies 0.28 eV higher.", "At a charge of 0, with four unpaired electrons and 94% of the atoms' spin on one Fe, it has 6 O at 2.00 to 2.19 Å, where Mg had 6 O at 2.02 to 2.15 Å. At a charge of −1, with three unpaired electrons and 93% of the atoms' spin on one Fe, it has 5 O at 2.04 to 2.48 Å and 1 B at 2.25 Å, where Mg had 6 O at 2.02 to 2.15 Å (of which 1 O is now 2.69 Å away), and lies 0.5 Å off the site. At a charge of +1, with five unpaired electrons and 86% of the atoms' spin on one Fe, it has 6 O at 1.94 to 2.13 Å, where Mg had 6 O at 2.02 to 2.15 Å. At a charge of −3, with three unpaired electrons and 92% of the atoms' spin on one Fe, it has 2 B at 2.02 to 2.16 Å and 2 O at 2.12 to 2.25 Å, where Mg had 6 O at 2.02 to 2.15 Å (of which 4 O are now 2.64 to 3.43 Å away), and lies 1.2 Å off the site, and one O atom has moved 1.4 Å away from the defect's site.", "Formation energy, not settled: 0.46 eV with the Fermi level in mid-gap (−2.36 eV at the valence-band top and −1.83 eV at the conduction-band bottom), under the conditions of growth that favour the defect most, with chemical potentials, counted from the elements at 0 K, of 0.00 eV for Fe and −3.46 eV for Mg, in equilibrium with elemental Fe, solid MgB₄O₇ from the Materials Project and solid Fe₃O₄ from the Materials Project. Where the energy is below zero, the defect would form until it had moved the Fermi level.", "At a charge of +1 the defect can capture an electron from the conduction-band bottom, which frees 4.35 eV. Its luminescence isn't settled, since its levels aren't, so these numbers are only for information. The atoms then move, by 1.4 amu^½ Å in mass-weighted distance, and give 1.07 eV to phonons, so the emission peaks at 3.28 eV. Of that relaxation, 0.43 eV is the correction for the cell's size, mostly for the ions' polarisation beyond it. The motion and its forces are only those within the cell. By the forces that set off that motion, the phonons' mean energy is 98 meV, and so the Huang–Rhys factor is 11. That makes the band 0.76 eV wide at half its height in the cold, and 0.78 eV at 300 K. The two states' parabolas cross 2.5 eV up, which is the classical barrier to capture without light. Any error in HSE06's gap passes into these energies.", "At a charge of +4, +3 and +2 at least one starting structure didn't settle, or rearranged the whole cell, and is left out. Where Fe has a partly filled d or f shell, its levels are less sure, since r²SCAN misplaces such a shell."]}, "run_times": {"this_property": ["Our DFT code, r²SCAN single point (18 atoms, 60 k-points): 12 s on 4 vCPUs (AMD EPYC).", "Our DFT code, HSE06 single point with band energies (18 atoms, 30 k-points, bands at 1 k-point): 47 s on 16 vCPUs (AMD EPYC).", "Our DFT code, r²SCAN single point with band energies (18 atoms, 120 k-points, bands at 4 k-points): 9 s on 16 vCPUs (AMD EPYC).", "Our DFT code, r²SCAN DFPT Γ-point phonons, permittivity and Born charges with their ground state (18 atoms, 60 k-points, further k-points of its own for the field's response): 32 s on 16 vCPUs (AMD EPYC).", "pydefect, finite-size charge corrections, 51 runs: 1 to 4 s each on 4 vCPUs, summing to 2.1 min.", "Its runs, timed or not, include those on the perfect crystal, and any on an element, but not those behind its hull of competing phases."]}}